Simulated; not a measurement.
{"formula": "CsC10", "space_group": "Im-3", "property": "band gap", "method": {"name": "HSE06, without phonons or spin–orbit coupling, but for the values that name the coupling", "program": "dft", "known_error": "In our tests on 27 semiconductors to which it gave under 1 eV, HSE06 missed the measured gap by 0.2 eV on average."}, "notes": ["Coordinates of k are in the reciprocal axes of the conventional cell."], "values": {"band_gap_eV": 0.89, "gap_type": "direct", "valence_top_at": "Γ", "conduction_bottom_at": "Γ", "least_direct_gap_eV": 0.89, "band_gap_with_spin_orbit_eV": 0.88}, "structure": {"cell": {"a": 11.861}, "sites": [["Cs", "12e", 0.2222, 0, 0.5], ["C", "24g", 0, 0.06, 0.2937], ["C", "48h", 0.0607, 0.2185, 0.1949], ["C", "48h", 0.0984, 0.1206, 0.2559]], "relaxed_in": "r²SCAN", "starting_structure": "a measured one from the Crystallography Open Database"}, "ground_state": {"method": "r²SCAN", "program": "dft", "energy_above_hull_meV_per_atom": 249, "band_gap_eV": 0.79, "magnetic_order": "none"}, "notes_on_the_results": {"notes": ["The valence bands are as high at a point near k = (0.17, 0.11, 0.14), to within 0.01 eV.", "The gap with spin–orbit coupling is HSE06's, less the 0.01 eV that the coupling takes from the gap in r²SCAN on this structure."]}, "run_times": {"this_property": ["HSE06 single point with band energies (66 atoms, 3×3×3 k-mesh, bands at 4 k-points): 44 s on 32 vCPUs (AMD EPYC).", "r²SCAN+SOC single point with band energies (66 atoms, 3×3×3 k-mesh, with a search for the band edges over many further k-points): 25 s on 16 vCPUs (AMD EPYC).", "Together these used 30 vCPU-minutes.", "Of these, the runs added for a study of the band edges with spin–orbit coupling (methods run: r²SCAN+SOC) used 6.7 vCPU-minutes.", "A calculation may also rest on runs that weren't added for it."]}}